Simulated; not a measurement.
{"material": "AuGa on AlP(110)", "family": "metallic compounds on III–V and II–VI semiconductors", "design": {"semiconductor": "AlP", "face": "(110)", "contact": "AuGa"}, "name": "AuGa on AlP(110)", "semiconductor": "AlP", "semiconductor_face": "(110)", "contact": "AuGa", "contact_structure": "relaxed from COD 9008926", "contact_space_group": "Pnma", "spin": "none, so any magnetic order is left out", "terminating_element": null, "segregated_element": null, "method": "Periodic cells of alternating semiconductor and contact, each with two interfaces and its own orientation of the contact, which takes the strain. The learned potential PET-MAD chose each cell's endings and arrangement. Our DFT code then relaxed all but the semiconductor's middle in r²SCAN (PAW, 480 eV). A barrier joins r²SCAN's Fermi level to the bulk's HSE06 band edges through the electrostatic potential in that middle, with spin–orbit coupling in the valence edge. It and the interface energy are means of the cell's two interfaces. The interface energy is against the bulk semiconductor and the strained contact, whose strain energy is the learned potential's, at the chemical potentials given, which are in the middle of any range that is left free, and against the pure element for any added atoms. That with no reservoir has each cell at the potentials that favour it least, of those that the two crystals allow. A relaxation has settled once its forces are under 0.12 eV/Å and the next step promises under 0.03 eV, or once they are under 0.35 eV/Å and two steps have gained under 0.03 eV.", "check_against_measurements": {"summary": "This method failed its comparison with measurements on such contacts. Against 47 published barriers of cleanly laid contacts on III–V crystals, nearly all pure metals and two on an antimony-covered face, it was 0.30 eV off (root mean square), and 0.19 eV too low on average. The difference between two contacts on one crystal was 0.22 eV off, which is worse than the 0.17 eV of predicting none, though the difference between two semiconductors under one metal did beat that. These compounds, the ordered alloys and interface energies are unchecked. So these values are this method's, and aren't known to be a real contact's.", "properties": {}}, "notes": ["with one cell, the barrier is that of the arrangement found, and another search could give a different one", "every interface is clean and at 0 K; the search lets the outer 3 to 4 Å of each crystal mix, which for a reactive metal can take up most or all of the contact, as that may be only 11 Å thick", "the search is short and can miss the lowest arrangement, and the barriers have no image lowering or band bending", "the k-mesh is shifted to leave out the zone's centre, so states at a band's very edge aren't sampled; a negative barrier means that the Fermi level lies in the band, and its size is rough", "VASP supplied the band edges' small steps from the k-mesh to the true extrema, and the spin–orbit shift"], "electron_barrier_eV": 1.01, "hole_barrier_eV": 1.24, "hse06_band_gap_eV": 2.26, "interface_energy_J_per_m2": 0.78, "interface_energy_with_no_reservoir_J_per_m2": 0.83, "values_are": "means over the cells", "cells_without_a_result": 0, "barrier_standard_error_eV": 0.14, "barrier_standard_error_is": "from the 0.14 eV by which such a contact's cells usually scatter", "chemical_potentials_against_the_elements_eV": {"Al": -0.75, "P": -0.75, "Au": -0.22, "Ga": -0.22}, "cells": [{"contact_face": "(001)", "contact_strains_percent": [1.7, -6.8], "area_angstrom2": 105.9, "formula": "Al70Au39Ga36P70", "electron_barrier_eV": 1.01, "hole_barrier_eV": 1.24, "interface_energy_J_per_m2": 0.78, "k_mesh": [4, 2, 1], "largest_force_eV_per_angstrom": 0.052, "relaxation_settled": true, "thickest_mixed_layer_angstrom": 0.0, "contact_atoms": 75, "contact_atoms_over_3.6_angstrom_from_the_semiconductors": 49, "structure_from_the_learned_potential": {"lattice_angstrom": [[3.869, 5.472, 0.0], [-11.608, 10.944, 0.0], [1.32, -5.061, 40.382]], "species": ["Ga", "Ga", "Ga", "Ga", "Ga", "Ga", "Au", "Au", "Au", "Ga", "Au", "Ga", "Au", "Au", "Au", "Au", "Au", "Au", "Ga", "Ga", "Ga", "Ga", "Ga", "Al", "Al", "Al", "Al", "P", "Al", "P", "P", "P", "P", "P", "P", "Al", "P", "P", "Al", "P", "Al", "Al", "Al", "P", "P", "P", "P", "P", "Al", "Al", "Al", "Al", "Al", "Al", "Al", "Al", "Al", "Al", "P", "P", "P", "P", "P", "Al", "P", "Al", "P", "Al", "P", "Al", "P", "Al", "P", "Al", "P", "Al", "P", "Al", "P", "Al", "P", "Al", "P", "Al", "P", "Al", "P", "Al", "P", "Al", "P", "Al", "P", "Al", "P", "Al", "P", "Al", "P", "Al", "P", "Al", "P", "Al", "P", "Al", "P", "Al", "P", "Al", "P", "Al", "P", "Al", "P", "Al", "P", "Al", "P", "Al", "P", "Al", "P", "Al", "P", "Al", "P", "Al", "P", "Al", "P", "Al", "P", "P", "P", "P", "P", "P", "Al", "Al", "Al", "Al", "Al", "Al", "Al", "Al", "Al", "Al", "P", "P", "P", "P", "P", "P", "P", "P", "P", "Al", "Al", "P", "Al", "Al", "Al", "Ga", "Ga", "Ga", "Au", "Au", "Au", "Au", "Au", "Au", "Au", "Au", "Ga", "Au", "Ga", "Ga", "Ga", "Ga", "Ga", "Ga", "Ga", "Ga", "Ga", "Au", "Au", "Au", "Au", "Au", "Au", "Au", "Au", "Au", "Au", "Ga", "Ga", "Ga", "Ga", "Ga", "Ga", "Ga", "Ga", "Ga", "Ga", "Au", "Au", "Au", "Au", "Au", "Au", "Au", "Au", "Au", "Au"], "cartesian_positions_angstrom": [[-0.512, 3.32, -18.511], [-3.602, 9.521, -18.592], [-4.698, 13.501, -18.868], [-2.064, 6.26, -18.037], [-9.624, 10.784, -17.342], [-5.802, 11.012, -17.17], [-4.482, 7.168, -17.225], [-7.771, 12.739, -17.127], [-0.112, 7.546, -16.982], [1.786, 5.655, -16.754], [0.112, 1.528, -16.871], [-1.456, 10.195, -16.927], [-3.626, 12.451, -16.817], [-3.855, 9.731, -15.915], [-7.684, 15.272, -15.858], [-7.75, 9.731, -15.88], [-3.007, 4.907, -15.887], [-0.12, 4.241, -15.803], [-2.263, 7.796, -15.561], [-9.632, 13.685, -15.469], [-2.058, 2.627, -15.355], [-5.806, 13.517, -15.519], [-5.79, 8.245, -15.226], [-3.87, 10.861, -13.674], [-7.713, 16.42, -13.633], [-7.725, 10.912, -13.668], [0.0, 5.436, -13.616], [-9.642, 12.323, -13.522], [-3.802, 5.478, -13.549], [-5.793, 6.76, -13.426], [-5.786, 12.274, -13.514], [1.937, 6.807, -13.417], [-1.893, 6.86, -13.435], [-7.716, 15.062, -11.664], [-7.728, 9.577, -11.678], [-9.65, 13.692, -11.6], [-3.883, 9.585, -11.644], [0.011, 4.103, -11.638], [-5.791, 13.68, -11.62], [-3.848, 4.107, -11.619], [-1.916, 2.74, -11.539], [-5.803, 8.197, -11.557], [-1.938, 8.263, -11.55], [-9.659, 12.316, -9.678], [-5.803, 12.316, -9.685], [1.95, 6.83, -9.638], [-1.922, 6.848, -9.66], [-5.802, 6.835, -9.638], [-7.719, 16.414, -9.697], [-7.732, 10.939, -9.713], [-3.874, 10.946, -9.692], [0.01, 5.472, -9.688], [-3.859, 5.486, -9.671], [-9.663, 13.681, -7.739], [-5.799, 13.678, -7.743], [-1.926, 2.738, -7.716], [-1.928, 8.216, -7.725], [-5.804, 8.213, -7.718], [-7.728, 15.049, -7.754], [-7.737, 9.579, -7.761], [0.008, 4.103, -7.749], [-3.859, 4.106, -7.741], [-3.867, 9.578, -7.751], [-7.735, 10.942, -5.811], [-5.801, 12.313, -5.808], [-3.866, 5.474, -5.802], [-1.929, 6.839, -5.802], [-3.869, 10.943, -5.806], [-5.803, 6.837, -5.797], [-11.601, 10.942, -5.808], [-9.668, 12.312, -5.807], [0.004, 5.47, -5.806], [1.939, 6.834, -5.796], [-5.804, 13.68, -3.869], [-7.738, 9.576, -3.869], [-1.935, 8.208, -3.869], [-3.869, 4.104, -3.869], [-5.804, 8.208, -3.869], [-3.869, 9.576, -3.869], [-9.673, 13.68, -3.869], [-7.738, 15.048, -3.869], [-1.935, 2.736, -3.869], [0.0, 4.104, -3.869], [-7.738, 10.944, -1.935], [-5.804, 12.312, -1.935], [-3.869, 5.472, -1.935], [-1.935, 6.84, -1.935], [-3.869, 10.944, -1.935], [-5.804, 6.84, -1.935], [-11.608, 10.944, -1.935], [-9.673, 12.312, -1.935], [0.0, 5.472, -1.935], [1.935, 6.84, -1.935], [-5.804, 13.68, 0.0], [-7.738, 9.576, 0.0], [-1.935, 8.208, 0.0], [-3.869, 4.104, 0.0], [-5.804, 8.208, 0.0], [-3.869, 9.576, 0.0], [-9.673, 13.68, 0.0], [-7.738, 15.048, 0.0], [-1.935, 2.736, 0.0], [0.0, 4.104, 0.0], [-7.738, 10.944, 1.935], [-5.804, 12.312, 1.935], [-3.869, 5.472, 1.935], [-1.935, 6.84, 1.935], [-3.869, 10.944, 1.935], [-5.804, 6.84, 1.935], [-11.608, 10.944, 1.935], [-9.673, 12.312, 1.935], [0.0, 5.472, 1.935], [1.935, 6.84, 1.935], [-5.804, 13.68, 3.869], [-7.738, 9.576, 3.869], [-1.935, 8.208, 3.869], [-3.869, 4.104, 3.869], [-5.804, 8.208, 3.869], [-3.869, 9.576, 3.869], [-9.673, 13.68, 3.869], [-7.738, 15.048, 3.869], [-1.935, 2.736, 3.869], [0.0, 4.104, 3.869], [-7.751, 10.939, 5.795], [-5.817, 12.305, 5.813], [-3.862, 5.485, 5.796], [-1.929, 6.86, 5.824], [-3.877, 10.942, 5.808], [-5.806, 6.833, 5.806], [-11.613, 10.929, 5.818], [-9.683, 12.306, 5.814], [0.002, 5.491, 5.775], [1.94, 6.843, 5.808], [-7.756, 9.534, 7.693], [0.008, 4.114, 7.683], [-3.851, 4.137, 7.74], [-7.761, 15.03, 7.762], [-3.879, 9.573, 7.747], [-1.928, 2.759, 7.73], [-1.923, 8.244, 7.764], [-5.829, 13.649, 7.772], [-9.685, 13.654, 7.771], [-5.81, 8.194, 7.747], [0.011, 5.52, 9.569], [-7.757, 10.879, 9.616], [-3.852, 5.548, 9.647], [-7.782, 16.392, 9.708], [-3.894, 10.927, 9.695], [1.936, 6.884, 9.688], [-9.691, 12.229, 9.693], [-5.843, 12.265, 9.717], [-1.902, 6.913, 9.74], [-5.826, 6.828, 9.694], [-7.777, 9.422, 11.467], [0.089, 4.056, 11.391], [-3.833, 4.266, 11.63], [-7.8, 15.007, 11.614], [-1.927, 2.856, 11.577], [-5.904, 13.589, 11.703], [-3.91, 9.583, 11.642], [-1.903, 8.314, 11.711], [-9.64, 13.543, 11.668], [-5.789, 8.12, 11.693], [0.479, 5.556, 13.144], [-7.784, 10.747, 13.366], [-3.578, 5.839, 13.448], [-1.436, 7.169, 13.911], [-8.55, 15.46, 13.902], [-9.562, 12.466, 14.003], [-5.771, 6.903, 13.916], [-6.41, 12.727, 14.041], [1.524, 7.7, 13.964], [-4.32, 10.618, 13.786], [-7.851, 8.582, 14.886], [-2.468, 9.292, 14.873], [0.258, 3.569, 14.78], [-10.089, 9.836, 14.976], [-4.909, 11.747, 15.982], [-2.118, 4.564, 15.197], [-0.349, 1.138, 15.286], [-4.73, 5.748, 16.151], [-7.671, 12.094, 16.379], [-5.459, 9.029, 15.565], [2.184, 4.321, 16.296], [0.254, 7.726, 16.231], [-3.174, 12.877, 17.525], [-8.919, 9.934, 17.358], [-10.144, 12.863, 17.121], [-0.362, 5.353, 16.979], [-1.789, 9.065, 17.349], [-6.132, 10.417, 17.948], [-7.712, 14.223, 18.008], [2.448, 6.444, 17.715], [-2.967, 4.329, 17.801], [-4.298, 7.854, 17.594], [-5.502, 13.065, 18.652], [-10.635, 11.047, 18.876], [-0.502, 3.248, 18.541], [-2.045, 6.747, 18.435], [-3.515, 10.505, 18.624], [-5.849, 7.68, 19.885], [-7.888, 9.94, 20.016], [-9.456, 13.486, 19.802], [0.565, 5.718, 19.365], [-0.729, 9.196, 19.82], [-5.252, 10.076, 20.745], [-7.1, 12.393, 20.606], [-8.704, 15.901, 20.439], [-2.145, 2.348, 20.32], [-3.724, 6.141, 20.293], [-8.23, 7.611, 21.018], [-9.681, 11.404, 21.333], [0.259, 3.87, 21.101], [-1.037, 6.912, 20.97], [-2.374, 10.79, 21.264]]}, "structure_relaxed_in_r2scan": {"lattice_angstrom": [[3.869, 5.472, 0.0], [-11.608, 10.944, 0.0], [1.328, -5.007, 40.387]], "species": ["Ga", "Ga", "Ga", "Ga", "Ga", "Ga", "Au", "Au", "Au", "Ga", "Au", "Ga", "Au", "Au", "Au", "Au", "Au", "Au", "Ga", "Ga", "Ga", "Ga", "Ga", "Al", "Al", "Al", "Al", "P", "Al", "P", "P", "P", "P", "P", "P", "Al", "P", "P", "Al", "P", "Al", "Al", "Al", "P", "P", "P", "P", "P", "Al", "Al", "Al", "Al", "Al", "Al", "Al", "Al", "Al", "Al", "P", "P", "P", "P", "P", "Al", "P", "Al", "P", "Al", "P", "Al", "P", "Al", "P", "Al", "P", "Al", "P", "Al", "P", "Al", "P", "Al", "P", "Al", "P", "Al", "P", "Al", "P", "Al", "P", "Al", "P", "Al", "P", "Al", "P", "Al", "P", "Al", "P", "Al", "P", "Al", "P", "Al", "P", "Al", "P", "Al", "P", "Al", "P", "Al", "P", "Al", "P", "Al", "P", "Al", "P", "Al", "P", "Al", "P", "Al", "P", "Al", "P", "Al", "P", "Al", "P", "P", "P", "P", "P", "P", "Al", "Al", "Al", "Al", "Al", "Al", "Al", "Al", "Al", "Al", "P", "P", "P", "P", "P", "P", "P", "P", "P", "Al", "Al", "P", "Al", "Al", "Al", "Ga", "Ga", "Ga", "Au", "Au", "Au", "Au", "Au", "Au", "Au", "Au", "Ga", "Au", "Ga", "Ga", "Ga", "Ga", "Ga", "Ga", "Ga", "Ga", "Ga", "Au", "Au", "Au", "Au", "Au", "Au", "Au", "Au", "Au", "Au", "Ga", "Ga", "Ga", "Ga", "Ga", "Ga", "Ga", "Ga", "Ga", "Ga", "Au", "Au", "Au", "Au", "Au", "Au", "Au", "Au", "Au", "Au"], "cartesian_positions_angstrom": [[-0.407, 3.245, -18.57], [-3.598, 9.432, -18.551], [-4.634, 13.512, -18.772], [-2.118, 6.392, -18.137], [-9.628, 10.744, -17.369], [-5.799, 10.97, -17.148], [-4.489, 7.144, -17.18], [-7.798, 12.683, -17.143], [-0.128, 7.463, -16.986], [1.767, 5.642, -16.802], [0.108, 1.506, -16.854], [-1.555, 10.217, -16.994], [-3.591, 12.412, -16.742], [-3.869, 9.694, -15.871], [-7.681, 15.234, -15.877], [-7.784, 9.706, -15.839], [-3.104, 4.826, -15.929], [-0.124, 4.246, -15.78], [-2.275, 7.747, -15.595], [-9.629, 13.665, -15.468], [-2.022, 2.578, -15.436], [-5.803, 13.443, -15.572], [-5.807, 8.276, -15.157], [-3.901, 10.851, -13.645], [-7.727, 16.417, -13.648], [-7.722, 10.913, -13.653], [0.001, 5.479, -13.618], [-9.654, 12.318, -13.532], [-3.819, 5.485, -13.575], [-5.817, 6.745, -13.41], [-5.798, 12.285, -13.524], [1.944, 6.829, -13.454], [-1.914, 6.866, -13.45], [-7.722, 15.069, -11.67], [-7.733, 9.583, -11.658], [-9.651, 13.698, -11.612], [-3.895, 9.582, -11.618], [0.018, 4.119, -11.653], [-5.796, 13.693, -11.629], [-3.849, 4.109, -11.641], [-1.91, 2.756, -11.566], [-5.811, 8.196, -11.548], [-1.946, 8.268, -11.563], [-9.662, 12.321, -9.686], [-5.805, 12.324, -9.69], [1.95, 6.842, -9.659], [-1.921, 6.85, -9.672], [-5.806, 6.83, -9.633], [-7.724, 16.419, -9.71], [-7.733, 10.944, -9.71], [-3.881, 10.948, -9.683], [0.013, 5.479, -9.701], [-3.858, 5.485, -9.692], [-9.666, 13.682, -7.747], [-5.802, 13.683, -7.748], [-1.925, 2.738, -7.73], [-1.929, 8.213, -7.734], [-5.805, 8.212, -7.718], [-7.733, 15.056, -7.761], [-7.736, 9.584, -7.757], [0.007, 4.11, -7.757], [-3.86, 4.108, -7.754], [-3.868, 9.577, -7.743], [-7.738, 10.943, -5.812], [-5.803, 12.316, -5.81], [-3.866, 5.471, -5.81], [-1.93, 6.84, -5.804], [-3.871, 10.943, -5.806], [-5.803, 6.837, -5.794], [-11.603, 10.941, -5.813], [-9.67, 12.316, -5.809], [0.004, 5.469, -5.811], [1.939, 6.839, -5.801], [-5.804, 13.68, -3.869], [-7.738, 9.576, -3.869], [-1.935, 8.208, -3.869], [-3.869, 4.104, -3.869], [-5.804, 8.208, -3.869], [-3.869, 9.576, -3.869], [-9.673, 13.68, -3.869], [-7.738, 15.048, -3.869], [-1.935, 2.736, -3.869], [0.0, 4.104, -3.869], [-7.738, 10.944, -1.935], [-5.804, 12.312, -1.935], [-3.869, 5.472, -1.935], [-1.935, 6.84, -1.935], [-3.869, 10.944, -1.935], [-5.804, 6.84, -1.935], [-11.608, 10.944, -1.935], [-9.673, 12.312, -1.935], [0.0, 5.472, -1.935], [1.935, 6.84, -1.935], [-5.804, 13.68, 0.0], [-7.738, 9.576, 0.0], [-1.935, 8.208, 0.0], [-3.869, 4.104, 0.0], [-5.804, 8.208, 0.0], [-3.869, 9.576, 0.0], [-9.673, 13.68, 0.0], [-7.738, 15.048, 0.0], [-1.935, 2.736, 0.0], [0.0, 4.104, 0.0], [-7.738, 10.944, 1.935], [-5.804, 12.312, 1.935], [-3.869, 5.472, 1.935], [-1.935, 6.84, 1.935], [-3.869, 10.944, 1.935], [-5.804, 6.84, 1.935], [-11.608, 10.944, 1.935], [-9.673, 12.312, 1.935], [0.0, 5.472, 1.935], [1.935, 6.84, 1.935], [-5.804, 13.68, 3.869], [-7.738, 9.576, 3.869], [-1.935, 8.208, 3.869], [-3.869, 4.104, 3.869], [-5.804, 8.208, 3.869], [-3.869, 9.576, 3.869], [-9.673, 13.68, 3.869], [-7.738, 15.048, 3.869], [-1.935, 2.736, 3.869], [0.0, 4.104, 3.869], [-7.742, 10.935, 5.8], [-5.81, 12.306, 5.81], [-3.862, 5.481, 5.799], [-1.929, 6.858, 5.827], [-3.871, 10.938, 5.816], [-5.801, 6.837, 5.809], [-11.61, 10.926, 5.818], [-9.679, 12.301, 5.81], [0.002, 5.484, 5.783], [1.941, 6.841, 5.808], [-7.743, 9.531, 7.703], [0.011, 4.101, 7.692], [-3.853, 4.127, 7.74], [-7.753, 15.022, 7.756], [-3.87, 9.579, 7.764], [-1.931, 2.753, 7.733], [-1.925, 8.233, 7.776], [-5.818, 13.649, 7.77], [-9.677, 13.646, 7.767], [-5.796, 8.193, 7.759], [0.003, 5.502, 9.578], [-7.733, 10.875, 9.629], [-3.84, 5.522, 9.652], [-7.782, 16.394, 9.69], [-3.874, 10.942, 9.713], [1.929, 6.867, 9.682], [-9.681, 12.213, 9.676], [-5.827, 12.274, 9.709], [-1.906, 6.898, 9.749], [-5.8, 6.83, 9.706], [-7.747, 9.428, 11.498], [0.072, 4.02, 11.4], [-3.835, 4.207, 11.617], [-7.792, 14.997, 11.574], [-1.933, 2.799, 11.593], [-5.889, 13.601, 11.691], [-3.873, 9.591, 11.654], [-1.902, 8.276, 11.734], [-9.625, 13.552, 11.624], [-5.746, 8.139, 11.7], [0.496, 5.474, 13.178], [-7.682, 10.758, 13.4], [-3.574, 5.749, 13.433], [-1.412, 7.104, 13.927], [-8.575, 15.414, 13.871], [-9.556, 12.455, 13.943], [-5.686, 6.953, 13.95], [-6.307, 12.747, 14.02], [1.59, 7.592, 13.994], [-4.226, 10.604, 13.814], [-7.769, 8.624, 14.985], [-2.342, 9.296, 14.884], [0.178, 3.503, 14.802], [-10.028, 9.866, 14.845], [-4.895, 11.782, 15.985], [-2.192, 4.512, 15.19], [-0.238, 1.026, 15.324], [-4.962, 5.881, 16.322], [-7.599, 12.071, 16.32], [-5.395, 9.109, 15.627], [2.086, 4.357, 16.253], [0.177, 7.791, 16.216], [-3.193, 12.78, 17.571], [-8.959, 9.996, 17.321], [-10.071, 12.854, 17.12], [-0.442, 5.408, 16.919], [-1.854, 9.084, 17.423], [-6.15, 10.48, 17.968], [-7.714, 14.283, 17.87], [2.355, 6.492, 17.668], [-3.025, 4.376, 17.748], [-4.379, 7.968, 17.765], [-5.537, 13.147, 18.671], [-10.774, 11.084, 18.858], [-0.448, 3.258, 18.449], [-2.11, 6.734, 18.486], [-3.563, 10.483, 18.803], [-5.846, 7.649, 19.975], [-7.916, 9.971, 19.9], [-9.37, 13.504, 19.776], [0.547, 5.715, 19.354], [-0.698, 9.272, 19.838], [-5.338, 10.04, 20.834], [-7.106, 12.379, 20.613], [-8.73, 15.918, 20.549], [-2.204, 2.442, 20.201], [-3.673, 6.181, 20.477], [-8.263, 7.684, 21.02], [-9.695, 11.415, 21.287], [0.285, 3.83, 21.07], [-0.988, 6.956, 20.992], [-2.371, 10.822, 21.287]]}}], "run_times": ["structure search with the learned potential PET-MAD (215 atoms): 1,247 s on 16 vCPUs (AMD EPYC).", "r²SCAN relaxation in our DFT code (215 atoms): 488 s on 16 vCPUs (Intel Xeon).", "r²SCAN single point in our DFT code (215 atoms): 1,270 s on 16 vCPUs (AMD EPYC)."]}